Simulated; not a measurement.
{"formula": "CuNbO3", "space_group": "C2/m", "property": "point defect", "of": {"defect": "Ni on Nb's site", "site": ["Nb", "4h", 0, 0.2015, 0.5]}, "method": {"name": "DD-RSH-CAM supercell at one k-point, with the atoms held where r²SCAN left them after a search in PBEsol, and corrected for its size", "program": "VASP 6.6.1, with our DFT code for the band gap and the permittivities, and pydefect 0.10.1 for the correction", "known_error": "Only four levels of V to Ni in semiconductors were checked, which were 0.5 eV from measured ones on average and up to 1.2."}, "notes": ["Only the nearest neighbours are listed, so longer bonds may be left out.", "The remaining notes are on the crystal's structure and ground state.", "r²SCAN binds monovalent Cu in oxides too weakly against divalent Cu and the metal, by about 0.1 eV for each Cu atom in our test against measurement. So it makes Cu₂O unstable against CuO and Cu, though the real one is stable.", "r²SCAN puts Cu's and Ag's filled d levels too high, so such a compound's gap is typically 0.8 to 1.5 eV too narrow, and can close."], "caution": "Some of these results are doubtful; see the notes after them.", "values": {"host_band_gap_eV": 3.12, "stable_charges": null, "transition_levels": [{"charges": "0/-1", "above_valence_band_eV": null, "below_conduction_band_eV": null}, {"charges": "-1/-2", "above_valence_band_eV": null, "below_conduction_band_eV": null}, {"charges": "-2/-3", "above_valence_band_eV": 1.39, "below_conduction_band_eV": 1.73}]}, "structure": {"cell": {"a": 9.545, "b": 8.549, "c": 6.746, "beta": 90.47}, "sites": [["Cu", "4g", 0, 0.1536, 0], ["Cu", "4i", 0.2184, 0, 0.2057], ["Nb", "4h", 0, 0.2015, 0.5], ["Nb", "4i", 0.2519, 0, 0.7297], ["O", "4i", 0.1287, 0, 0.4435], ["O", "4i", 0.3161, 0, 0.9803], ["O", "8j", 0.0956, 0.1636, 0.761], ["O", "8j", 0.131, 0.3381, 0.3913]], "relaxed_in": "r²SCAN", "starting_structure": "a measured one from the Crystallography Open Database"}, "ground_state": {"method": "r²SCAN", "program": "our DFT code", "energy_above_hull_meV_per_atom": 32, "magnetic_order": "none"}, "notes_on_the_results": {"notes": ["Charges from −1 to −3 were calculated, in a supercell of 80 atoms whose images lie 10.9 Å apart. There, at one mean-value k-point, away from Γ, VASP relaxed 14 defect structures with PBEsol, and then, with r²SCAN, the best at each charge that the defect held. A relaxation stops, often at its first step in the second functional, once it is predicted to gain under 4 meV more in the first or 8 meV in the second, and that gain is counted. One that runs out of steps may have up to 50 meV left. The size correction (after Kumagai and Oba) uses a static permittivity of 10 to 26 by axis. Of two sites it is on the one that is lowest at a charge of −3, by 1.04 eV in PBEsol. Its other charges were started only there, and on another site its levels may differ.", "VASP then ran DD-RSH-CAM on three of the defect's structures and on the perfect cell, with the atoms held. Those are the states that were stable in r²SCAN or might become so, and the hybrid hasn't tested any other charge. The valence-band top is the perfect cell's highest level, moved by r²SCAN's step from its k-point to the true top, and the gap of 3.1 eV is DD-RSH-CAM's by our DFT code. DD-RSH-CAM's share of exact exchange falls from 100% at short range to 17% at long range, which is the inverse of the crystal's electronic permittivity, and is half way between at 0.4 Å. Where a band edge is made of d levels whose shell isn't full, DD-RSH-CAM's gap can be far too wide: by 1 to 3 eV in the monoxides from MnO to NiO (Liu et al., 2020, J. Phys.: Condens. Matter 32, 015502). In our tests it is 0.7 eV too wide in TiO₂, whose shell is empty, and in LiCoO₂, whose cobalt has no moment, it is 6.5 eV where HSE06 gives 4.2. In our tests DD-RSH-CAM gives Cu₂O its measured gap, but makes those of CuCl, CuBr and CuI 0.5 to 0.8 eV too wide.", "As the Fermi level rises through the gap, the defect's charge seems to go from 0 to −1, then −2, then −3. (0/−1) isn't settled: at a charge of 0, a further hole may well be held like the one before it, but this method can't show by how much. (−1/−2) isn't settled: at a charge of −1, a further hole may well be held like the one before it, but this method can't show by how much. (−2/−3) lies 1.39 eV above the valence-band top and 1.73 eV below the conduction-band bottom. It isn't known whether the defect can turn positive.", "Counting from the valence-band top, the study from r²SCAN's energies, in HSE06's gap of 2.2 eV, has (0/−1) not settled; (−1/−2) at 0.73 eV; (−2/−3) at 0.98 eV. That puts (−1/−2) 1.47 eV and (−2/−3) 1.22 eV below HSE06's conduction-band bottom.", "At a charge of −3, with two unpaired electrons and 91% of the atoms' spin on one Ni, it has 6 O at 1.92 to 2.09 Å, where Nb had 6 O at 1.87 to 2.15 Å. At a charge of −2, with one unpaired electron and 50% of the atoms' spin on one Ni, it has 6 O at 1.86 to 2.11 Å, where Nb had 6 O at 1.87 to 2.15 Å.", "At a charge of −2, DD-RSH-CAM leaves a force of 3.9 eV/Å, net of any in the perfect cell, on an atom, so that state might gain up to some tenths of an eV by relaxing.", "Where Ni has a partly filled d or f shell, its levels are less sure, since its structures and spins are r²SCAN's, and a hybrid too can misplace such a shell. Not every starting structure settled in the search for a distortion that traps a hole at a charge of −1, so a lower state at a charge of 0 may have been missed.", "These further numbers aren't settled. By DD-RSH-CAM's own states, at −1, −2 and −3, (−1/−2) lies 2.40 eV inside the valence band. A level so far inside a band says little of the defect, since one of its two states is then far from the lowest at its charge."]}, "run_times": {"this_property": ["Our DFT code, r²SCAN DFPT permittivity and Born charges with their ground state (20 atoms, 96 k-points, further k-points of its own for the field's response): 58 s on 16 vCPUs (AMD EPYC).", "Our DFT code, RPA@r²SCAN dielectric matrix at one q-point with its ground state (20 atoms, 2 k-points, 1,148 empty bands, 150 eV screening cutoff): 30 s on 16 vCPUs (AMD EPYC).", "Our DFT code, DD-RSH-CAM single point (20 atoms, 75 k-points): 4.1 min on 16 vCPUs (AMD EPYC).", "Our DFT code, DD-RSH-CAM's screened stand-in single point with band energies (20 atoms, 75 k-points, bands at 5 k-points): 6.2 min on 16 vCPUs (AMD EPYC).", "Our DFT code, r²SCAN single point (20 atoms, 36 k-points): 9 s on 4 vCPUs (AMD EPYC).", "Our DFT code, HSE06 single point with band energies (20 atoms, 75 k-points, bands at 5 k-points): 4.6 min on 16 vCPUs (AMD EPYC).", "Our DFT code, r²SCAN single point with band energies (20 atoms, 72 k-points, bands at 4 k-points): 12 s on 4 vCPUs (AMD EPYC).", "Our DFT code, r²SCAN DFPT Γ-point phonons, permittivity and Born charges with their ground state (20 atoms, 96 k-points, further k-points of its own for the field's response): 1.8 min on 16 vCPUs (AMD EPYC).", "pydefect, finite-size charge corrections, 28 runs: 2 to 3 s each on 4 vCPUs, summing to 72 s.", "Its runs, timed or not, include those on the perfect crystal, and the semilocal search for the defect's structures."]}}